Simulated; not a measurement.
{"formula": "YMn2O5", "space_group": "Pbam", "property": "surface energy and band edges", "of": {"face": "(1 0 0)", "terminations": ["O, with O at 0.09 Å and Y at 0.18 Å beneath it as cut", "2 O, with Y at 0.14 Å beneath it as cut"]}, "method": {"name": "r²SCAN+U (U = 1.7 eV on Mn) on a slab, with HSE06 for the band edges that are marked so", "program": "dft", "known_error": "Magnets with a gap are untested, and on ten faces of other crystals ionisation energies were on average 0.8 eV too low in r²SCAN and 0.4 eV off in HSE06, and up to 1.7 and 1.1 too low. No slab in those tests had a U."}, "notes": ["The slab was started in the crystal's magnetic order, and no other was tried at the face.", "The moments are sizes, for each element's outermost atoms, however deep those lie. Each is within a sphere whose radius is about 0.4 of its atom's shortest bond, so a change in that bond at the face changes the value by that alone.", "The cut breaks 12.4 Y–O (2.34 to 2.42 Å) and 4.1 Mn–O (2.02 to 2.03 Å) bonds per nm², for the two new faces together.", "The slab's two sides differ, so its energy and stress are their means, and any pair of numbers is in the order of the terminations.", "In the slab's middle, the orbitals that have a U started from the crystal's own filling. Near its faces they went on from a thinner slab's, which had started from that too. The free atoms were slightly shaken. The outer ions' other fillings weren't searched, and one may lie lower.", "The slab is bare and stoichiometric. A learned potential (PET-OMat) chose its cut and starting positions, from which r²SCAN+U relaxed it, with its middle held. A reconstruction may have been missed.", "The remaining notes are on the crystal's structure and ground state.", "In our tests on oxides, the gap in r²SCAN with a U missed measured ones by 0.5 eV on average, and was about as often too wide as too narrow.", "r²SCAN+U can choose the wrong magnetic order, or give one to a crystal that really has none."], "caution": "Some of these results are doubtful; see the notes after them.", "structure": {"cell": {"a": 7.266, "b": 8.49, "c": 5.686}, "sites": [["Y", "4g", 0.1379, 0.3288, 0], ["Mn", "4e", 0, 0, 0.2548], ["Mn", "4h", 0.0873, 0.6507, 0.5], ["O", "4f", 0, 0.5, 0.2713], ["O", "4g", 0.1624, 0.056, 0], ["O", "4h", 0.1512, 0.0675, 0.5], ["O", "8i", 0.1053, 0.794, 0.2428]], "relaxed_in": "r²SCAN+U (U = 1.7 eV on Mn)", "starting_structure": "a calculated one from the Materials Project", "slab": {"atoms": 192, "thickness_A": 21.8, "surface_cell": {"a": 5.69, "b": 16.98, "gamma": 90.0}}}, "values": {"mean_surface_energy_J_per_m2": 1.22, "ionisation_energy_eV": [5.77, 5.62], "electron_affinity_eV": [4.0, 3.86], "ionisation_energy_hse06_eV": [6.48, 6.4], "electron_affinity_hse06_eV": [3.4, 3.33], "mean_tensile_surface_stress_averaged_over_directions_N_per_m": -1.3, "outer_atoms_move_out_from_slab_middle_A": [{"O": -0.08}, {"O": -0.06}], "moment_within_spheres_of_topmost_atoms_μB": [{"Mn": 3.17}, {"Mn": 3.17}], "their_moment_within_spheres_in_the_crystal_μB": [{"Mn": 3.27}, {"Mn": 3.27}]}, "ground_state": {"method": "r²SCAN+U", "program": "dft", "energy_above_hull_meV_per_atom": 0, "magnetic_order": "antiferromagnetic"}, "notes_on_the_results": {"notes": ["In HSE06 the crystal and the slab may have their open shells in different states, so its band edges are less sure."]}, "run_times": {"this_property": ["The learned potential PET-OMat, first guess at the structure, which DFT may not use (64 atoms): 12 s on 4 vCPUs (AMD EPYC).", "The learned potential PET-OMat, screening and relaxations of candidate slabs, 5 runs: from 38 s (at most 96 atoms) to 12 min (at most 200 atoms, 8 faces) on 16 vCPUs, summing to 19 min.", "r²SCAN+U relaxation in a fixed cell, 13 runs (spin-polarised): from 77 s (64 atoms, 9 k-points, cell with vacuum, 6 steps) to 18 min (128 atoms, 16 k-points, cell with vacuum, 7 steps) on 16 vCPUs, summing to 1.7 h.", "r²SCAN+U single point, 24 runs (spin-polarised): from 22 s (64 atoms, 20 k-points) to 16 min (192 atoms, 10 k-points, cell with vacuum) on 16 vCPUs, summing to 2.2 h.", "r²SCAN+U single point, 5 runs (spin-polarised, cell with vacuum): from 24 min (128 atoms, 80 k-points) to 36 min (192 atoms, 30 k-points) on 32 vCPUs (Intel Xeon), summing to 2.5 h.", "r²SCAN+U single point with band energies, 5 runs (spin-polarised): from 34 s (64 atoms, 12 k-points, bands at 1 k-point) to 50 min (192 atoms, 10 k-points, bands at 14 k-points, cell with vacuum) on 16 vCPUs, summing to 1.9 h.", "HSE06 single point with band energies (64 atoms, 8 k-points, bands at 3 k-points, spin-polarised): 2.4 min on 32 vCPUs (AMD EPYC).", "HSE06 single point, 3 runs (128 atoms, 3 k-points, spin-polarised, cell with vacuum): 2.0 to 3.8 h each on 32 vCPUs, summing to 7.9 h.", "HSE06 single point, unfinished (64 atoms, 9 k-points, spin-polarised, cell with vacuum): 20 h on 16 vCPUs (AMD EPYC).", "Together these used 752 vCPU-hours.", "These runs were for 7 cuts of its faces together."]}}